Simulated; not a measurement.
{"formula": "AmMoO4", "space_group": "C2/c", "property": "band gap", "method": {"name": "HSE06, without phonons or spin–orbit coupling", "program": "our DFT code", "known_error": "We have no test on such magnets, and in our tests on four magnetic dioxides of actinides HSE06 missed the measured gap by 0.3 eV on average."}, "notes": ["The least direct gap is taken within one spin.", "With americium this gap may depend on the code: in our one test, of its diiodide, VASP's was 0.4 eV narrower than our DFT code's.", "HSE06's band edges were sought on its k-mesh, at points where the ground state's bands lie at or near their edges, and where its own levels pointed to a narrower gap. So a place that symmetry doesn't fix is usually taken from those bands, and is only rough.", "HSE06 with spin–orbit coupling isn't set up here for magnets.", "Spin–orbit coupling, which is left out, splits a partly filled f shell, and may change this gap markedly.", "An atomic sphere holds only a third to three quarters of a 4d or 5d ion's spin.", "Coordinates of k are in the reciprocal axes of the conventional cell.", "The remaining notes are on the crystal's structure and ground state.", "Nearly all the compounds of Am from which the hull is built are copies of like elements' compounds, so a missing competing phase is likelier than usual.", "A partly filled 5f shell has several states in r²SCAN, and a calculation can end in one that is up to 0.1 eV per atom above the lowest, with another gap and another ranking of the magnetic orders. An order of the 5f electrons can distort a crystal far more here than it really does: in our tests it strained a cubic one by 3.5%. In our tests against measurement, r²SCAN bound trivalent americium too weakly, by about 0.8 eV for each Am atom, and tetravalent by 0.4. So it can make americium divalent where it really isn't.", "The ground state's moments on americium are the spins alone, without the orbital moments that spin–orbit coupling brings. In trivalent americium, the usual kind, the orbital moment cancels the spin, so americium may really have no moment.", "r²SCAN puts the filled 5f levels of americium too high and the empty ones too low, which can close a gap, and then makes its magnetic order unreliable.", "r²SCAN+U can choose the wrong magnetic order, or give one to a crystal that really has none."], "caution": "Some of these results are doubtful; see the notes after them.", "values": {"band_gap_eV": 0.76, "gap_type": "indirect", "valence_top_at": "near k = (0.5, 1, −0.19)", "conduction_bottom_at": "zone-boundary point k = (0, 1, 0)", "least_direct_gap_eV": 1.09, "least_direct_gap_at": "near k = (0.4, 1, −0.15)", "band_gap_with_spin_orbit_eV": null, "sizes_of_the_largest_moments_within_atomic_spheres_μB": {"Am": 5.48, "Mo": 0.5}}, "structure": {"cell": {"a": 7.126, "b": 11.197, "c": 5.125, "beta": 130.54}, "sites": [["Am", "4e", 0, 0.1316, 0.25], ["Mo", "4e", 0, 0.6004, 0.25], ["O", "8f", 0.1453, 0.293, 0.6503], ["O", "8f", 0.2336, 0.467, 0.1939]], "relaxed_in": "r²SCAN+U (U = 2.7 eV on Mo)", "starting_structure": "a guess, made by putting other elements into another crystal's structure, with its cell estimated from like compounds, by learned potentials and a fit to DFT's volumes"}, "ground_state": {"method": "r²SCAN+U", "program": "our DFT code", "energy_above_hull_meV_per_atom": 20, "band_gap_eV": 0.0, "band_gap_with_spin_orbit_eV": 0.0, "magnetic_order": "ferromagnetic"}, "notes_on_the_results": {"notes": ["Both edges belong to the majority spin.", "HSE06 can hold up moments and open a false gap in a compound of a 4d or 5d metal that is really a metal, as many ruthenates and molybdates are.", "The structure was relaxed as a metal's, since r²SCAN+U leaves it no gap.", "The remaining notes are on the crystal's structure and ground state.", "The crystal's relaxation began in space group I4_1/a with 12 atoms in the primitive cell, and didn't keep that symmetry.", "Five compounds that might be among its lowest competing phases went uncalculated, so the energy above the hull may be too low.", "A U works against bonds between atoms of Mo or W, and favours moments in their place. In this crystal, atoms of Mo or W have moments, and their polyhedra share edges or faces. Not all such neighbours really bond. But if these do, their moments, their couplings and the gap may be false, and a form with shorter bonds may be more stable. An oxide may also seem much more stable than it is: of 36 with such moments, the U lowered the energy above the hull in 28, and by over 100 meV per atom in 11.", "The crystal comes out as a metal with its U, which suits insulators: a U favours moments, and an order of charges or orbitals that would open a gap can be missed.", "Spin–orbit coupling takes the ground state's density of states at the Fermi level from 0.04 to 0.14 per eV per atom."]}, "run_times": {"this_property": ["Our DFT code, HSE06 single point with band energies, 4 runs (12 atoms, 112 k-points, spin-polarised): from 6.6 min (bands at 7 k-points) to 23 min (bands at 17 k-points) on 16 vCPUs (Intel Xeon), summing to 48 min.", "Our DFT code, PBEsol+U single point, 2 runs (12 atoms, 16 k-points, spin-polarised): 12 to 14 s each on 4 vCPUs (Intel Xeon).", "Our DFT code, PBEsol+U search for the lowest filling of the orbitals (12 atoms, 16 k-points, spin-polarised, light settings): 61 s on 4 vCPUs (Intel Xeon).", "Together these used 13 vCPU-hours."]}}